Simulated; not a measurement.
{"formula": "Ba2CaMg", "space_group": "P4/mmm", "property": "Bader charges", "method": {"name": "r²SCAN, with Bader's analysis of the density", "program": "our DFT code", "known_error": "In our tests on over 100 crystals, our DFT code's and VASP's mean charges of an element differed by 0.01 e in the median, and by about 0.3 e at most, in perchlorates, where our DFT code's match a calculation with all the electrons."}, "notes": ["A Bader charge is not an oxidation state: in a salt it's usually smaller, and in an alloy it also counts how the atoms share the space.", "Our own script averages the atoms' charges, and gives any maximum of the density on a bond between two like atoms of a non-metal or metalloid to those atoms.", "Electrons between the atoms, as in an electride, count as an atom's unless the density has a maximum there."], "values": {"mean_charges_e": {"Ba": 0.79, "Ca": -0.43, "Mg": -1.15}, "mean_basin_volumes_Å3": {"Ba": 40.6, "Ca": 61.2, "Mg": 51.0}}, "structure": {"cell": {"a": 4.399, "c": 9.991}, "sites": [["Ba", "2g", 0, 0, 0.2897], ["Ca", "1c", 0.5, 0.5, 0], ["Mg", "1d", 0.5, 0.5, 0.5]], "relaxed_in": "r²SCAN", "starting_structure": "a calculated one from the Alexandria database"}, "ground_state": {"method": "r²SCAN", "program": "our DFT code", "energy_above_hull_meV_per_atom": 36, "magnetic_order": "none"}, "run_times": {"this_property": ["Our DFT code, r²SCAN single point with Bader charges (4 atoms, 1,152 k-points): 21 s on 4 vCPUs (AMD EPYC)."]}}